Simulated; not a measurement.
{"material": "Er₃Si₅ on Ga₂AsSb(110)", "family": "semiconductors under one contact", "design": {"semiconductor": "Ga2AsSb", "face": "(110)", "contact": "Er3Si5"}, "name": "Er₃Si₅ on Ga₂AsSb(110)", "semiconductor": "Ga2AsSb", "semiconductor_face": "(110)", "contact": "Er3Si5", "contact_structure": "AlB₂ type with ordered vacancies", "contact_space_group": "P-62m", "spin": "none, so any magnetic order is left out", "terminating_element": null, "segregated_element": null, "method": "Periodic cells of alternating semiconductor and contact, each with two interfaces and its own orientation of the contact, which takes the strain. The learned potential PET-MAD chose each cell's endings and arrangement. Our DFT code then relaxed all but the semiconductor's middle in r²SCAN (PAW, 480 eV). A barrier joins r²SCAN's Fermi level to the bulk's HSE06 band edges through the electrostatic potential in that middle, with spin–orbit coupling in the valence edge. It and the interface energy are means of the cell's two interfaces. The interface energy is against the bulk semiconductor and the strained contact, whose strain energy is the learned potential's, at the chemical potentials given, which are in the middle of any range that is left free, and against the pure element for any added atoms. That with no reservoir has each cell at the potentials that favour it least, of those that the two crystals allow with the difference between the two mixed elements held as given. A relaxation has settled once its forces are under 0.12 eV/Å and the next step promises under 0.03 eV, or once they are under 0.35 eV/Å and two steps have gained under 0.03 eV.", "check_against_measurements": {"summary": "The calculated electron barriers were compared with 84 published values, for cleanly laid metals and a few silicides on 16 semiconductors, and their difference between two semiconductors under one contact was 0.42 eV off (root mean square), or 0.38 eV without two partly finished cases. Diamond, SiC, GaN and ZnO were then set aside, as their barriers had been 0.6 to 1.2 eV off in separate checks of changing the contact, and on the other eleven it was 0.30 eV off, against 0.58 eV for predicting none, with barriers that were 0.16 eV too low on average, and nearly 0.4 eV on ZnS, ZnTe and CdTe. The difference between two contacts on one III–V crystal was worse than predicting none, and so was that between two nitrides or other such compounds on Si or Ge. On Ge, counting a later comparison, six of the seven contacts that were calculated under 0.35 eV measure 0.49 to 0.60. The ordered alloys, InAs, GaSb, AlSb, AlP, BP, BAs, BeTe, CdSe, the polar faces of CdS, compound contacts on any of these but Si and Ge, hole barriers, interface energies and the effect of changing the face are unchecked.", "properties": {"electron barrier": {"bar": "missed, with an error in a change of 0.42 eV, against a bar of 0.40 and 1.50 for predicting no change, once two partly finished cases are counted", "least_change_taken_as_resolved": "0.45 eV"}}, "failed": {"a barrier's change between two contacts on one III–V crystal": "an error in a change of 0.22 eV, against a bar of 0.40 and 0.17 for predicting no change", "a barrier's change between two nitrides or other such compounds on Si or Ge": "an error in a change of 0.36 eV, against a bar of 0.40 and 0.26 for predicting no change"}}, "known_limit": "Where our DFT code holds a lanthanide's 4f shell in the core, it uses pslibrary's PAW files with an added f projector. That projector was set by agreement with VASP, so a repeat in VASP isn't wholly independent.", "notes": ["with one cell, the barrier is that of the arrangement found, and another search could give a different one", "arsenic's chemical potential is against its layers as r²SCAN relaxed them, which lie much further apart than in grey arsenic", "the 4f electrons of Er are held in the core, as for a trivalent atom", "every interface is clean and at 0 K; the search lets the outer 3 to 4 Å of each crystal mix, which for a reactive metal can take up most or all of the contact, as that may be only 11 Å thick", "the search is short and can miss the lowest arrangement, and the barriers have no image lowering or band bending", "the k-mesh is shifted to leave out the zone's centre, so states at a band's very edge aren't sampled; a negative barrier means that the Fermi level lies in the band, and its size is rough", "VASP supplied the band edges' small steps from the k-mesh to the true extrema, and the spin–orbit shift", "the learned potential was given Y in place of Er", "the two mixed elements' chemical potentials differ as the energies of formation of GaAs and GaSb do, or as nearly as the contact allows", "Ga₂AsSb is an ordered crystal, which stands for the alloy with equal parts", "a parent compound's calculated gap is 0.2 to 0.4 eV too narrow, so this crystal's is probably narrower than the real alloy's"], "caution": "Some of these results are doubtful; see the notes after them.", "electron_barrier_eV": 0.07, "hole_barrier_eV": 0.34, "hse06_band_gap_eV": 0.41, "interface_energy_J_per_m2": 0.11, "interface_energy_with_no_reservoir_J_per_m2": 0.75, "values_are": "means over the cells", "cells_without_a_result": 0, "barrier_standard_error_eV": 0.27, "barrier_standard_error_is": "from the difference between a cell's two interfaces", "chemical_potentials_against_the_elements_eV": {"Ga": -0.2, "As": -0.63, "Sb": -0.2, "Er": -0.93, "Si": -0.56}, "cells": [{"contact_face": "(11-20)", "contact_strains_percent": [4.5, 1.4], "area_angstrom2": 98.6, "formula": "As24Er32Ga48Sb26Si40", "electron_barrier_eV": 0.07, "hole_barrier_eV": 0.34, "interface_energy_J_per_m2": 0.11, "rough_electron_barriers_at_the_semiconductors_upper_and_lower_faces_from_the_field_in_its_middle_eV": [0.34, -0.19], "k_mesh": [4, 2, 1], "largest_force_eV_per_angstrom": 0.108, "relaxation_settled": true, "thickest_mixed_layer_angstrom": 1.1, "contact_atoms": 72, "contact_atoms_over_3.6_angstrom_from_the_semiconductors": 50, "structure_from_the_learned_potential": {"lattice_angstrom": [[8.351, 0.0, 0.0], [0.0, 11.811, 0.0], [4.165, -2.478, 41.305]], "species": ["Si", "Si", "Si", "Si", "Si", "Si", "Si", "Si", "Si", "Si", "Er", "Er", "Er", "Er", "Er", "Er", "Sb", "Sb", "Ga", "Ga", "Ga", "Ga", "Sb", "Er", "Sb", "Er", "Ga", "Ga", "As", "As", "As", "As", "Ga", "Ga", "Ga", "Ga", "Ga", "Ga", "Sb", "Sb", "Sb", "Sb", "As", "Ga", "As", "Ga", "As", "Ga", "As", "Ga", "Ga", "Sb", "Ga", "Sb", "Ga", "Sb", "Ga", "Sb", "As", "Ga", "As", "Ga", "As", "Ga", "As", "Ga", "Ga", "Sb", "Ga", "Sb", "Ga", "Sb", "Ga", "Sb", "As", "Ga", "As", "Ga", "As", "Ga", "As", "Ga", "Ga", "Sb", "Ga", "Sb", "Ga", "Sb", "Ga", "Sb", "As", "As", "As", "As", "Ga", "Ga", "Ga", "Ga", "Ga", "Ga", "Sb", "Sb", "Ga", "Ga", "Sb", "Sb", "Ga", "Ga", "As", "As", "As", "As", "Ga", "Ga", "Sb", "Sb", "Er", "Er", "Er", "Er", "Er", "Er", "Si", "Si", "Si", "Si", "Si", "Si", "Si", "Si", "Si", "Si", "Er", "Er", "Er", "Er", "Er", "Er", "Si", "Si", "Si", "Si", "Si", "Si", "Si", "Si", "Si", "Si", "Er", "Er", "Er", "Er", "Er", "Er", "Si", "Si", "Si", "Si", "Si", "Si", "Si", "Si", "Si", "Si", "Er", "Er", "Er", "Er", "Er", "Er"], "cartesian_positions_angstrom": [[6.265, 2.35, -16.264], [2.091, 2.247, -16.222], [6.268, 10.022, -16.117], [2.092, 6.382, -16.084], [2.092, 9.96, -16.044], [6.269, 6.434, -16.023], [6.267, 12.129, -14.921], [2.095, 4.278, -14.878], [6.268, 4.342, -14.772], [2.089, 12.044, -14.776], [4.258, 10.076, -14.069], [8.275, 10.072, -14.071], [4.122, 6.309, -14.024], [0.066, 6.302, -14.018], [4.201, 2.283, -13.916], [8.33, 2.285, -13.919], [2.09, 8.336, -12.518], [6.265, 8.024, -12.434], [4.99, 11.494, -11.68], [7.523, 11.484, -11.686], [3.328, 4.79, -11.71], [0.834, 4.795, -11.684], [2.084, 2.326, -11.673], [2.083, 11.198, -11.515], [6.266, 2.05, -11.559], [6.258, 5.078, -11.419], [6.268, 8.97, -9.82], [2.092, 8.803, -9.702], [0.026, 10.385, -9.46], [4.16, 10.39, -9.46], [4.222, 4.508, -9.215], [8.313, 4.502, -9.208], [2.096, 3.152, -9.199], [6.265, 3.055, -9.121], [4.157, 11.631, -7.315], [0.024, 11.63, -7.316], [8.313, 5.922, -7.216], [4.218, 5.92, -7.217], [6.264, 7.523, -7.454], [2.09, 7.435, -7.411], [2.091, 1.411, -7.269], [6.267, 1.355, -7.222], [0.0, 10.334, -5.22], [6.264, 8.96, -5.22], [0.0, 4.429, -5.22], [6.264, 3.055, -5.22], [4.176, 10.334, -5.22], [2.088, 8.96, -5.22], [4.176, 4.429, -5.22], [2.088, 3.055, -5.22], [0.0, 11.708, -3.132], [6.264, 7.381, -3.132], [0.0, 5.803, -3.132], [6.264, 1.476, -3.132], [4.176, 11.708, -3.132], [2.088, 7.381, -3.132], [4.176, 5.803, -3.132], [2.088, 1.476, -3.132], [0.0, 10.334, -1.044], [6.264, 8.96, -1.044], [0.0, 4.429, -1.044], [6.264, 3.055, -1.044], [4.176, 10.334, -1.044], [2.088, 8.96, -1.044], [4.176, 4.429, -1.044], [2.088, 3.055, -1.044], [0.0, 11.708, 1.044], [6.264, 7.381, 1.044], [0.0, 5.803, 1.044], [6.264, 1.476, 1.044], [4.176, 11.708, 1.044], [2.088, 7.381, 1.044], [4.176, 5.803, 1.044], [2.088, 1.476, 1.044], [0.0, 10.334, 3.132], [6.264, 8.96, 3.132], [0.0, 4.429, 3.132], [6.264, 3.055, 3.132], [4.176, 10.334, 3.132], [2.088, 8.96, 3.132], [4.176, 4.429, 3.132], [2.088, 3.055, 3.132], [0.0, 11.708, 5.22], [6.264, 7.381, 5.22], [0.0, 5.803, 5.22], [6.264, 1.476, 5.22], [4.176, 11.708, 5.22], [2.088, 7.381, 5.22], [4.176, 5.803, 5.22], [2.088, 1.476, 5.22], [4.175, 4.378, 7.272], [8.35, 4.378, 7.271], [8.348, 10.38, 7.316], [4.172, 10.38, 7.315], [2.084, 9.014, 7.29], [6.259, 9.014, 7.29], [2.088, 2.992, 7.348], [6.264, 2.992, 7.348], [4.171, 5.933, 9.19], [-0.005, 5.933, 9.189], [2.084, 7.461, 9.359], [6.26, 7.461, 9.359], [8.346, 11.602, 9.54], [4.171, 11.601, 9.54], [2.083, 1.452, 9.505], [6.258, 1.452, 9.505], [2.086, 3.431, 11.31], [6.262, 3.431, 11.31], [-0.002, 4.875, 11.409], [4.174, 4.875, 11.409], [4.175, 10.142, 11.602], [-0.001, 10.142, 11.602], [2.086, 8.647, 11.756], [6.262, 8.646, 11.756], [2.079, 1.788, 13.395], [6.255, 1.788, 13.397], [8.344, 7.733, 13.886], [4.168, 7.733, 13.886], [4.169, 11.551, 14.08], [-0.006, 11.551, 14.08], [8.343, 3.868, 14.062], [4.168, 3.868, 14.062], [6.255, 5.762, 14.989], [2.079, 5.764, 14.988], [2.081, 9.65, 15.041], [6.257, 9.65, 15.042], [6.258, 11.792, 16.201], [2.082, 11.79, 16.202], [2.083, 3.668, 16.277], [6.259, 3.67, 16.282], [6.257, 7.692, 16.363], [2.081, 7.693, 16.364], [4.167, 5.698, 17.281], [8.345, 5.698, 17.281], [4.168, 9.666, 17.358], [8.346, 9.666, 17.358], [4.168, 1.845, 17.462], [8.344, 1.845, 17.462], [6.256, 11.598, 18.527], [2.08, 11.596, 18.528], [6.257, 4.126, 18.701], [2.081, 4.118, 18.693], [6.258, 7.19, 18.751], [2.082, 7.196, 18.755], [6.259, 1.867, 19.64], [2.083, 1.867, 19.638], [6.26, 9.511, 19.599], [2.084, 9.518, 19.613], [4.168, 11.612, 20.691], [8.344, 11.612, 20.691], [4.164, 3.678, 20.766], [8.35, 3.678, 20.766], [4.174, 7.747, 20.763], [8.34, 7.747, 20.763], [6.257, 5.723, 21.462], [2.082, 5.713, 21.458], [6.256, 9.908, 21.972], [2.08, 9.93, 21.988], [6.258, 1.478, 22.014], [2.083, 1.479, 22.015], [6.257, 7.684, 22.908], [2.081, 7.685, 22.861], [6.256, 3.743, 22.875], [2.081, 3.737, 22.913], [4.168, 5.716, 23.914], [8.345, 5.715, 23.914], [4.179, 9.613, 24.128], [8.334, 9.613, 24.128], [4.167, 1.834, 24.146], [8.348, 1.834, 24.146]]}, "structure_relaxed_in_r2scan": {"lattice_angstrom": [[8.351, 0.0, 0.0], [0.0, 11.811, 0.0], [4.168, -2.48, 41.093]], "species": ["Si", "Si", "Si", "Si", "Si", "Si", "Si", "Si", "Si", "Si", "Er", "Er", "Er", "Er", "Er", "Er", "Sb", "Sb", "Ga", "Ga", "Ga", "Ga", "Sb", "Er", "Sb", "Er", "Ga", "Ga", "As", "As", "As", "As", "Ga", "Ga", "Ga", "Ga", "Ga", "Ga", "Sb", "Sb", "Sb", "Sb", "As", "Ga", "As", "Ga", "As", "Ga", "As", "Ga", "Ga", "Sb", "Ga", "Sb", "Ga", "Sb", "Ga", "Sb", "As", "Ga", "As", "Ga", "As", "Ga", "As", "Ga", "Ga", "Sb", "Ga", "Sb", "Ga", "Sb", "Ga", "Sb", "As", "Ga", "As", "Ga", "As", "Ga", "As", "Ga", "Ga", "Sb", "Ga", "Sb", "Ga", "Sb", "Ga", "Sb", "As", "As", "As", "As", "Ga", "Ga", "Ga", "Ga", "Ga", "Ga", "Sb", "Sb", "Ga", "Ga", "Sb", "Sb", "Ga", "Ga", "As", "As", "As", "As", "Ga", "Ga", "Sb", "Sb", "Er", "Er", "Er", "Er", "Er", "Er", "Si", "Si", "Si", "Si", "Si", "Si", "Si", "Si", "Si", "Si", "Er", "Er", "Er", "Er", "Er", "Er", "Si", "Si", "Si", "Si", "Si", "Si", "Si", "Si", "Si", "Si", "Er", "Er", "Er", "Er", "Er", "Er", "Si", "Si", "Si", "Si", "Si", "Si", "Si", "Si", "Si", "Si", "Er", "Er", "Er", "Er", "Er", "Er"], "cartesian_positions_angstrom": [[6.265, 2.317, -16.262], [2.09, 2.249, -16.227], [6.264, 10.05, -16.015], [2.089, 6.364, -15.997], [2.09, 9.95, -15.93], [6.266, 6.402, -15.948], [6.265, 12.157, -14.816], [2.09, 4.237, -14.789], [6.264, 4.301, -14.724], [2.089, 12.06, -14.725], [4.27, 10.087, -14.017], [8.26, 10.083, -14.02], [4.126, 6.29, -13.99], [0.055, 6.286, -13.987], [4.195, 2.269, -13.914], [8.334, 2.27, -13.916], [2.089, 8.34, -12.536], [6.265, 7.988, -12.402], [4.986, 11.532, -11.675], [7.528, 11.523, -11.681], [3.332, 4.773, -11.705], [0.833, 4.772, -11.696], [2.087, 2.316, -11.688], [2.084, 11.198, -11.566], [6.264, 2.071, -11.603], [6.26, 5.058, -11.48], [6.263, 8.931, -9.793], [2.088, 8.811, -9.739], [0.005, 10.39, -9.479], [4.169, 10.392, -9.477], [4.226, 4.489, -9.226], [8.301, 4.485, -9.222], [2.09, 3.132, -9.199], [6.262, 3.03, -9.149], [4.155, 11.625, -7.318], [0.021, 11.625, -7.32], [8.318, 5.917, -7.231], [4.21, 5.916, -7.231], [6.264, 7.517, -7.446], [2.089, 7.45, -7.433], [2.088, 1.408, -7.269], [6.264, 1.349, -7.23], [0.0, 10.334, -5.22], [6.264, 8.96, -5.22], [0.0, 4.429, -5.22], [6.264, 3.055, -5.22], [4.176, 10.334, -5.22], [2.088, 8.96, -5.22], [4.176, 4.429, -5.22], [2.088, 3.055, -5.22], [0.0, 11.708, -3.132], [6.264, 7.381, -3.132], [0.0, 5.803, -3.132], [6.264, 1.476, -3.132], [4.176, 11.708, -3.132], [2.088, 7.381, -3.132], [4.176, 5.803, -3.132], [2.088, 1.476, -3.132], [0.0, 10.334, -1.044], [6.264, 8.96, -1.044], [0.0, 4.429, -1.044], [6.264, 3.055, -1.044], [4.176, 10.334, -1.044], [2.088, 8.96, -1.044], [4.176, 4.429, -1.044], [2.088, 3.055, -1.044], [0.0, 11.708, 1.044], [6.264, 7.381, 1.044], [0.0, 5.803, 1.044], [6.264, 1.476, 1.044], [4.176, 11.708, 1.044], [2.088, 7.381, 1.044], [4.176, 5.803, 1.044], [2.088, 1.476, 1.044], [0.0, 10.334, 3.132], [6.264, 8.96, 3.132], [0.0, 4.429, 3.132], [6.264, 3.055, 3.132], [4.176, 10.334, 3.132], [2.088, 8.96, 3.132], [4.176, 4.429, 3.132], [2.088, 3.055, 3.132], [0.0, 11.708, 5.22], [6.264, 7.381, 5.22], [0.0, 5.803, 5.22], [6.264, 1.476, 5.22], [4.176, 11.708, 5.22], [2.088, 7.381, 5.22], [4.176, 5.803, 5.22], [2.088, 1.476, 5.22], [4.174, 4.38, 7.276], [8.35, 4.38, 7.276], [8.35, 10.376, 7.332], [4.174, 10.376, 7.332], [2.086, 8.999, 7.324], [6.262, 8.998, 7.323], [2.087, 2.991, 7.352], [6.262, 2.991, 7.353], [4.173, 5.922, 9.203], [-0.003, 5.922, 9.203], [2.085, 7.45, 9.417], [6.261, 7.45, 9.417], [8.349, 11.619, 9.546], [4.174, 11.619, 9.546], [2.086, 1.459, 9.52], [6.261, 1.459, 9.521], [2.085, 3.39, 11.35], [6.261, 3.389, 11.351], [-0.003, 4.821, 11.428], [4.173, 4.821, 11.428], [4.173, 10.144, 11.639], [-0.004, 10.144, 11.639], [2.084, 8.675, 11.819], [6.26, 8.673, 11.82], [2.083, 1.794, 13.518], [6.258, 1.795, 13.522], [8.347, 7.709, 13.957], [4.171, 7.708, 13.957], [4.171, 11.533, 14.119], [-0.004, 11.533, 14.119], [8.346, 3.887, 14.094], [4.171, 3.887, 14.094], [6.258, 5.749, 15.007], [2.082, 5.751, 15.007], [2.083, 9.645, 15.0], [6.258, 9.646, 15.002], [6.259, 11.739, 16.222], [2.083, 11.739, 16.221], [2.083, 3.668, 16.309], [6.258, 3.672, 16.317], [6.26, 7.702, 16.338], [2.084, 7.704, 16.338], [4.169, 5.708, 17.287], [8.348, 5.708, 17.287], [4.171, 9.662, 17.387], [8.347, 9.662, 17.387], [4.17, 1.815, 17.417], [8.347, 1.815, 17.417], [6.258, 11.591, 18.524], [2.082, 11.593, 18.522], [6.259, 4.219, 18.712], [2.083, 4.203, 18.702], [6.258, 7.233, 18.714], [2.082, 7.24, 18.717], [6.259, 1.91, 19.54], [2.083, 1.908, 19.546], [6.259, 9.52, 19.579], [2.083, 9.525, 19.581], [4.172, 11.616, 20.643], [8.345, 11.616, 20.643], [4.168, 3.673, 20.71], [8.349, 3.673, 20.71], [4.177, 7.755, 20.722], [8.339, 7.755, 20.722], [6.259, 5.724, 21.383], [2.084, 5.708, 21.373], [6.258, 9.882, 21.923], [2.083, 9.898, 21.923], [6.259, 1.555, 21.902], [2.083, 1.548, 21.911], [6.258, 7.666, 22.828], [2.082, 7.672, 22.777], [6.258, 3.768, 22.782], [2.082, 3.761, 22.808], [4.17, 5.716, 23.797], [8.347, 5.716, 23.797], [4.174, 9.568, 24.022], [8.342, 9.568, 24.022], [4.171, 1.848, 24.02], [8.345, 1.849, 24.02]]}}], "notes_on_the_results": {"notes": ["at electron barriers under 0.19 eV the Fermi level is inside r²SCAN's own conduction band, whose electrons may hold the barrier up", "the search could add or remove atoms at the chemical potentials given, as if from a reservoir, and the interface energy includes what that gained; had the two crystals been their only source, with pure elements left over or the alloy's proportions shifted, the same cells would give 0.75 J/m², or less if those elements reacted in turn"]}, "run_times": ["structure search with the learned potential PET-MAD (170 atoms): 816 s on 16 vCPUs (AMD EPYC).", "r²SCAN relaxation in our DFT code (170 atoms): 280 s on 16 vCPUs (AMD EPYC).", "r²SCAN single point in our DFT code (170 atoms): 490 s on 60 vCPUs (Intel Xeon)."]}